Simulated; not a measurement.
{"formula": "LaCu2O4", "space_group": "C2/c", "property": "surface energy and band edges", "of": {"face": "(1 1 -1)", "terminations": ["O, with O at 0.21 Å and La at 0.33 Å beneath it as cut", "O, with O at 0.83 Å and 3 Cu at 1.01 Å beneath it as cut"]}, "method": {"name": "r²SCAN on a slab", "program": "dft"}, "notes": ["The cut breaks 11.9 La–O (2.50 to 2.53 Å) and 6.0 Cu–O (1.85 to 1.86 Å) bonds per nm², for the two new faces together.", "The slab's two sides differ, so its energy and stress are their means, and any pair of numbers is in the order of the terminations.", "The slab is bare and stoichiometric. A learned potential (PET-OMat) chose its cut.", "The remaining notes are on the crystal's structure and ground state.", "r²SCAN can choose the wrong magnetic order, or give one to a crystal that really has none."], "caution": "Some of these results are doubtful; see the notes after them.", "values": {"mean_surface_energy_J_per_m2": null, "ionisation_energy_eV": null, "electron_affinity_eV": null}, "structure": {"cell": {"a": 8.201, "b": 9.746, "c": 5.843, "beta": 133.87}, "sites": [["La", "4e", 0, 0.3754, 0.25], ["Cu", "4a", 0, 0, 0], ["Cu", "4c", 0.25, 0.25, 0], ["O", "8f", 0.1504, 0.1757, 0.1761], ["O", "8f", 0.2261, 0.4221, 0.1117]], "relaxed_in": "r²SCAN", "starting_structure": "a calculated one from the Materials Project", "slab": {"atoms": 56, "thickness_A": 20.0, "surface_cell": {"a": 5.91, "b": 6.37, "gamma": 116.9}}}, "ground_state": {"method": "r²SCAN", "program": "dft", "energy_above_hull_meV_per_atom": 0, "magnetic_order": "antiferromagnetic", "kind_of_order_is_decided_in_this_method": false}, "notes_on_the_results": {"notes": ["As cut, the slab has an electric field inside, from a polar cut or from charge that passes between its sides, and it wasn't relaxed. Another termination of this face needn't have one. Such a field tilts a slab's levels, and makes its energy depend on its thickness. So its figures are unreliable, and none is given as a value.", "The remaining notes are on the crystal's structure and ground state.", "The magnetic order is undecided, since the lowest states are too close to rank with confidence.", "Without a U, the gap in r²SCAN of a compound with moments on an open d shell can be several times too narrow."], "on_the_method": {"known_error": "None applies, since it gives no value."}}, "run_times": {"this_property": ["The learned potential PET-OMat, first guess at the structure, which DFT may not use (14 atoms): 14 s on 4 vCPUs (Intel Xeon).", "The learned potential PET-OMat, screening and relaxations of candidate slabs, 3 runs (at most 96 atoms): from 2.2 min (1 face) to 6.6 min (13 faces) on 16 vCPUs (AMD EPYC), summing to 12 min.", "r²SCAN single point, 21 runs (spin-polarised): from 13 s (14 atoms, 175 k-points) to 18 min (56 atoms, 90 k-points, cell with vacuum) on 16 vCPUs, summing to 1.7 h.", "r²SCAN single point, 3 runs (112 atoms, 54 k-points, spin-polarised, cell with vacuum): 18 to 26 min each on 32 vCPUs (Intel Xeon), summing to 63 min.", "r²SCAN single point (14 atoms, 210 k-points, spin-polarised): 68 s on 4 vCPUs (Intel Xeon).", "r²SCAN single point (56 atoms, 15 k-points, spin-polarised, cell with vacuum): 2.5 min on 16 vCPUs (AMD EPYC).", "r²SCAN single point (14 atoms, 1,170 k-points, spin-polarised): 6 s on one H100 GPU.", "r²SCAN relaxation in a fixed cell (56 atoms, 12 k-points, spin-polarised, cell with vacuum, 6 steps): 2.3 min on 16 vCPUs (AMD EPYC).", "r²SCAN relaxation in a fixed cell, 5 runs (spin-polarised, cell with vacuum): from 4.8 min (84 atoms, 12 k-points, 7 steps) to 14 min (84 atoms, 24 k-points, 8 steps) on 16 vCPUs, summing to 41 min.", "r²SCAN relaxation in a fixed cell (112 atoms, 24 k-points, spin-polarised, cell with vacuum, 6 steps): 11 min on 32 vCPUs (Intel Xeon).", "r²SCAN single point with band energies, 3 runs (spin-polarised): from 15 s (14 atoms, 5×5×5 k-mesh, bands at 1 k-point) to 5.3 min (112 atoms, 15 k-points, bands at 17 k-points, cell with vacuum) on 16 vCPUs, summing to 9.6 min.", "r²SCAN single point with band energies (14 atoms, 48 k-points, bands at 1 k-point, spin-polarised): 24 s on 4 vCPUs (Intel Xeon).", "HSE06 single point with band energies (14 atoms, 48 k-points, bands at 1 k-point, spin-polarised): 73 s on 16 vCPUs (Intel Xeon).", "HSE06 single point, 2 runs (6 k-points, spin-polarised, cell with vacuum): 3.5 min (56 atoms) and 41 min (84 atoms) on 16 vCPUs.", "HSE06 single point (84 atoms, 8 k-points, spin-polarised, cell with vacuum): 26 min on 32 vCPUs (Intel Xeon).", "Together these used 110 vCPU-hours and 6 s of an H100.", "These runs were for 5 cuts of its faces together."]}}